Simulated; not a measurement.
{"formula": "CdZnSe2", "space_group": "R3m", "property": "a calculation that gave no result", "of": {"calculation": "a search for hops corrected by DFT", "settings": {"ion": "Zn", "by": "interstitial", "directions": 3}}, "method": {"name": "a search for hops corrected by DFT, for the crystal as relaxed in r²SCAN+rVV10", "program": "UPET 0.3.1, and the DFT code"}, "notes": ["The remaining notes are on the crystal's structure and ground state.", "The gap in r²SCAN+rVV10 is typically 20 to 30% too narrow, by our tests."], "structure": {"cell": {"a": 4.135, "c": 20.51}, "sites": [["Cd", "3a", 0, 0, 0], ["Zn", "3a", 0, 0, 0.4974], ["Se", "3a", 0, 0, 0.1282], ["Se", "3a", 0, 0, 0.6161]], "relaxed_in": "r²SCAN+rVV10", "starting_structure": "a calculated one from the Materials Project"}, "ground_state": {"method": "r²SCAN+rVV10", "program": "dft", "energy_above_hull_meV_per_atom": 27, "magnetic_order": "none"}, "notes_on_the_results": {"notes": ["No barrier is given for interstitial Zn in all three directions, since DFT didn't settle the interstitial in 10 steps from the learned potential's structure. The search ran in the learned potential PET-MAD, in a supercell of 64 atoms that repeats every 11.7 Å, with the crystal's lattice held. The interstitial is made by adding Zn²⁺, against a uniform background charge. As the potential relaxes it in this supercell, without DFT, the interstitial can rest in several forms. Form A is at (0.00, 0.00, 0.25), with 4 Se at 2.45 to 2.50 Å, 3 Cd at 3.13 Å and 3 Zn at 3.11 Å. Form B, which is 0.39 eV higher, is at (0.67, 0.33, 0.08), with 4 Se at 2.54 Å, 3 Cd at 3.09 Å and 3 Zn at 3.08 Å. Form C, which is 0.68 eV higher, is at (0.67, 0.33, 0.22), with 6 Se at 2.66 to 3.03 Å, 1 Cd at 2.78 Å and 3 Zn at 2.75 Å. Form D, which is 0.77 eV higher, is at (0.33, 0.67, 0.02), with 3 Se at 2.70 to 2.74 Å, 3 Cd at 2.75 Å and 1 Zn at 2.59 Å. In r²SCAN+rVV10, form A is the lowest, and form D is 0.09 eV higher and form C is 0.70 eV higher. As DFT relaxed form D, an atom moved 2.0 Å, so its energy may be another form's. Energies are counted from the interstitial's lowest form, and the potential's values, in the same supercell, are in brackets. Those values, all of the potential's other figures below and the lengths of the hops come from structures that the potential relaxed and DFT didn't. The interstitial's hops calculated in r²SCAN+rVV10 are one from form A to form C, of 2.47 Å, with its saddle at 0.71 eV (0.72); one from form B to form C, of 2.82 Å along c, at 0.86 eV (0.86); one from form D to form B, of 2.65 Å, at 1.13 eV (0.92); one from form A to form D, of 2.16 Å along c, at 1.72 eV (0.80). DFT's steps broke off before they had settled the form that is 0.09 eV higher and the saddle at 1.72 eV, so each of those energies is only the last step's, and is no result. For the lowest interstitial, DFT's energy is that of a structure which the potential relaxed and DFT didn't. The potential's own energies, on structures that it relaxed and DFT didn't, give 0.92 eV in this supercell. Taken as they stand, DFT's give a path in all three directions at 1.72 eV. That figure comes from a run that broke down, so it is no result. In the supercell the potential has 0.72 eV for the saddle that limits its own easiest path, and on the same structures, with no atom moved, a second potential, PET-OMat, has 0.41 eV.", "The remaining notes are on the crystal's structure and ground state.", "Another structure of this formula, one built by analogy in space group I-42d, lies 23 meV per atom below the crystal."]}, "run_times": {"this_calculation": ["The learned potential PET-MAD, relaxations and nudged elastic bands for an interstitial's hops, then single points of the smaller cell in PET-OMat (65 atoms, at least 8 paths, minima and saddles relaxed again with 257 atoms): 8.3 min on 16 vCPUs (AMD EPYC).", "The learned potential PET-MAD, finite-difference Hessian to precondition DFT's steps, 7 runs (65 atoms): 47 to 64 s each on 4 vCPUs (AMD EPYC), summing to 6.6 min.", "r²SCAN+rVV10 single point, 37 runs (65 atoms, 1 k-point, charged cell): 32 to 53 s each on 4 vCPUs, summing to 26 min.", "Together these used 4.4 vCPU-hours."]}}